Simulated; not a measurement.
{"fragment": "Ru(hfac)2(CO)2", "formula": "RuC12H2O6F12", "covered_by": "Zn*, 25 in the cell, or 15.7 a nm²", "abbreviations": {"hfac": "hexafluoroacetylacetonate, C5HO2F6"}, "face": "Ru(0001)", "about": "Part of a network of reactions for the thermal atomic layer deposition of Ru on itself. The slab was cut from the crystal at rev-vdW-DF2's lattice (a = 2.711, c = 4.276 Å), and is 6.4 Å thick, with its lowest 50% of atoms held. In rev-vdW-DF2's tests of this slab with Cl, CO and an adatom, a finer k-mesh than the energies' moved an energy of adsorption by up to 0.01 eV (0.5%), a wider cell (where the site was the same) by 0.01 eV (0.6%), and more held layers by 0.07 eV (3.3%), where the percentages are of those energies' mean size.", "method": "Plane-wave PAW DFT in our DFT code. rev-vdW-DF2 made the structures and vibrations, from starts that learned potentials proposed, and r²SCAN+rVV10, optB88-vdW and RPBE are single points on those structures. optB88-vdW is close kin to rev-vdW-DF2, so their agreement shows little. RPBE has no dispersion, so it binds large fragments too weakly, to the slab and to each other. A star marks what is adsorbed. Energies are electronic, with no zero-point energy unless they say so. PET-MAD ran with D3 dispersion. The slab is Ru100, with its lowest 50 atoms held, in a cell of 1.59 nm² by 32.5 Å, with a dipole correction. Its k-mesh is 2×2 shifted for structures and 3×3 shifted for energies, which are extrapolated from a Gaussian smearing of 0.2 eV. Each energy had a search for lower electronic states. rev-vdW-DF2's also tested for a magnet, and the other methods have spin only where it found one. In a bond or a structure the slab's atoms are marked (s) and the layer's (l), and z is from the slab's highest atom under the layer alone. Atoms count as bonded within 1.22 times the sum of their covalent radii plus 0.1 Å, and hollows of different stacking aren't told apart. Wavenumbers are with the slab held still, so by the reduced mass the stretch of a bond to one of its atoms is too low, by up to about half where that atom is much the lighter. The layer is held still too, so the stretch of a heavy atom's bond to one of its light atoms can be several times too low. The layer serves as the surface. Its atoms stay near their places in the lowest arrangement found in which all touch the slab, and none of the slab's moves by over about 1.8 Å. Each energy is taken against that layer alone. Whatever the equation names is added to the whole layer. Whether such a layer would form, or last at a process's temperature, isn't tested here.", "the_layer_alone_in_rev-vdW-DF2": {"copies_by_their_bonds": {"Zn to 3 Ru": 25}, "contacts_of_bonding_length_between_copies": {"Zn–Zn": 75}}, "known_errors": ["Against 9 binding energies of H, O and small molecules on Ru, Rh and Ir, derived from measurements, the mean absolute error was 0.33 eV (29% of the mean size) in rev-vdW-DF2, 0.49 (43%) in r²SCAN+rVV10, 0.33 (29%) in optB88-vdW and 0.29 (25%) in RPBE. In rev-vdW-DF2, all of them were too strong. RPBE's error is mostly that of NH₃ and two alkanes, which it binds too weakly or not at all. In rev-vdW-DF2, 7 differences between them of over 0.2 eV (0.61 on average) were 25% off, and 100% had the right sign. So rev-vdW-DF2 missed our pass mark (0.2 eV and 25%, with differences under 50% off and 85% right in sign). Trends between faces are barely tested. No measured case had a halogen, a precursor or a large ligand, or was on Mo or a compound.", "In all 26 whole reactions that were checked against tabulated enthalpies (of metal halides, carbonyls and RuO₄), all four methods put the way from the gaseous precursor to the film too far uphill, by a mean 1.6 to 1.9 eV a molecule (47% to 57% of the mean size). Their spread doesn't show this error, and how it's shared among the steps is unknown.", "That check is of clean faces. Among spectators only two values were checked, water's binding among O on Ru and CO's barrier to burning among O on Rh (with 0.44 of a layer, against the measured 0.5), and the mean absolute error was 0.18 eV (20% of the mean size) in rev-vdW-DF2, 0.33 (37%) in r²SCAN+rVV10, 0.18 (21%) in optB88-vdW and 0.27 (30%) in RPBE. These are too few for a pass.", "A lower arrangement may exist. A fragment that is no step's reactant has seldom had such a start.", "Of 161 random states and tops on covered faces, a search twice as long from another seed found one lower by over 0.1 eV for 29 (18%), by 1.12 eV at most, and only a higher one for 25. It found one for 1 of the 2 that had none.", "In 14 random cases with no spin in the narrower cells, VASP's r²SCAN+rVV10 gave the saddles' heights over their two ends within 0.008 eV of this program's on average (1.0% of their mean size), and 0.04 eV at worst."], "search": "The learned potential PET-MAD relaxed 112 starts, and then 96 changes to the lowest. The starts brought the free molecule down onto the layer, so a lower form may lie behind a barrier. Another learned potential relaxed the lowest again, with more starts. DFT relaxed 4 of the proposed structures.", "reaction": "Ru(hfac)2(CO)2(g) → Ru(hfac)2(CO)2*", "its_energy_eV": {"covered": {"rev-vdW-DF2": -0.45, "r²SCAN+rVV10": -0.64, "optB88-vdW": -0.66, "RPBE": 0.26, "range": "0.92 eV, 183% of their mean size (0.21 eV without RPBE)", "signs": "differ, but only by RPBE's"}, "clean": {"rev-vdW-DF2": -3.35, "r²SCAN+rVV10": -4.46, "optB88-vdW": -3.48, "RPBE": 1.03}}, "rise_from_the_clean_face_eV": {"rev-vdW-DF2": 2.9, "r²SCAN+rVV10": 3.81, "optB88-vdW": 2.82, "RPBE": -0.78, "range": "4.59 eV, 178% of their mean size (0.99 eV without RPBE)", "signs": "differ, but only by RPBE's"}, "in_rev-vdW-DF2": {"bonded": "no bond to the slab", "bonded_on_the_clean_face": "O to 1 Ru (×3); C to 1 Ru (×5)", "bonds_to_the_slab_Å": "none, and the nearest contact is 3.47 Å", "own_bonds_Å": {"Ru1–C2": 1.87, "C2–O3": 1.15, "Ru1–C4": 1.88, "C4–O5": 1.15, "Ru1–O6": 2.05, "O6–C7": 1.27, "C7–C8": 1.4, "C8–C10": 1.4, "Ru1–O11": 2.08, "C10–O11": 1.27, "C10–C12": 1.54, "C12–F13": 1.35, "C12–F14": 1.35, "C12–F15": 1.35, "C7–C16": 1.54, "C16–F17": 1.35, "C16–F18": 1.35, "C16–F19": 1.35, "Ru1–O20": 2.05, "O20–C21": 1.27, "C21–C22": 1.4, "C22–C24": 1.4, "Ru1–O25": 2.07, "C24–O25": 1.27, "C24–C26": 1.54, "C26–F27": 1.35, "C26–F28": 1.35, "C26–F29": 1.35, "C21–C30": 1.54, "C30–F31": 1.35, "C30–F32": 1.35, "C30–F33": 1.35}, "bader_charge_e": -0.13, "bader_charges_e": {"Ru1": 1.37, "C2": 0.99, "O3": -1.11, "C4": 0.99, "O5": -1.08, "O6": -1.04, "C7": 0.8, "C8": -0.01, "C10": 0.81, "O11": -1.08, "C12": 1.77, "F13": -0.62, "F14": -0.62, "F15": -0.63, "C16": 1.78, "F17": -0.62, "F18": -0.63, "F19": -0.61, "O20": -1.05, "C21": 0.8, "C22": -0.02, "C24": 0.81, "O25": -1.08, "C26": 1.77, "F27": -0.61, "F28": -0.64, "F29": -0.64, "C30": 1.77, "F31": -0.61, "F32": -0.64, "F33": -0.64}, "work_function_eV": {"the_layer_alone": 4.74, "with_it": 4.73}, "wavenumbers_cm-1": "8 9 11 15 18 18 20 21 28 33 36 37 40 48 66 75 88 96 100 108 108 130 141 159 165 190 205 223 234 246 248 256 258 283 288 326 330 344 347 387 395 466 486 488 491 497 502 505 508 509 513 523 539 574 582 584 589 594 626 672 680 698 704 718 721 744 748 799 801 806 816 930 934 1066 1075 1083 1094 1100 1103 1120 1129 1130 1135 1136 1151 1207 1212 1277 1286 1455 1464 1526 1534 1564 1578 1999 2052 3149 3160", "structure_Å": "Ru1 0.00 0.00 7.84; C2 1.19 0.12 6.39; O3 1.95 0.20 5.53; C4 1.03 1.27 8.75; O5 1.66 2.05 9.32; O6 1.07 -1.57 8.61; C7 0.64 -2.27 9.58; C8 -0.50 -2.11 10.37; H9 -0.68 -2.83 11.16; C10 -1.42 -1.07 10.20; O11 -1.42 -0.14 9.35; C12 -2.65 -1.01 11.13; F13 -2.66 0.16 11.80; F14 -3.78 -1.08 10.40; F15 -2.67 -2.01 12.04; C16 1.59 -3.46 9.88; F17 2.81 -3.00 10.23; F18 1.14 -4.24 10.88; F19 1.73 -4.23 8.78; O20 -1.26 1.45 7.11; C21 -2.38 1.18 6.58; C22 -2.95 -0.06 6.27; H23 -3.94 -0.08 5.83; C24 -2.32 -1.29 6.53; O25 -1.17 -1.50 7.02; C26 -3.10 -2.59 6.27; F27 -3.40 -3.17 7.46; F28 -2.36 -3.47 5.56; F29 -4.26 -2.39 5.60; C30 -3.20 2.46 6.31; F31 -3.53 3.05 7.48; F32 -2.48 3.34 5.59; F33 -4.35 2.21 5.64"}, "notes": ["Ru(hfac)2(CO)2* is bound differently on the clean face (O to 1 Ru (×3); C to 1 Ru (×5)), so the two faces' values are of unlike states."], "run_times": ["a search for a fragment's layers with the learned potential PET-MAD (129 atoms): 1,921 s on 16 vCPUs (Intel Xeon).", "anneals by molecular dynamics, and relaxations with a learned potential, and not DFT (125 atoms): 133 s on one shared H100.", "relaxations with a learned potential, and not DFT, 2 runs (125 to 158 atoms): 1 to 44 s each on one shared H100.", "rev-vdW-DF2 relaxation of a slab in our DFT code, 6 runs (125 to 158 atoms): 103 to 2,852 s each on 16 vCPUs (AMD EPYC, Intel Xeon).", "rev-vdW-DF2 single point on a slab in our DFT code, with a search for lower electronic states, 2 runs (125 atoms): 172 to 946 s each on 16 vCPUs (AMD EPYC, Intel Xeon).", "a search for a fragment's poses with the learned potential PET-MAD (158 atoms): 1,440 s on 16 vCPUs (Intel Xeon).", "a run of our DFT code that needed more memory, 2 runs (125 to 158 atoms): 275 to 828 s each on 16 vCPUs (AMD EPYC, Intel Xeon).", "rev-vdW-DF2 single point on a slab in our DFT code, with a search for lower electronic states, 2 runs (125 to 158 atoms): 603 to 880 s each on 32 vCPUs (AMD EPYC).", "r²SCAN+rVV10 single point on a slab in our DFT code, with a search for lower electronic states, 2 runs (125 to 158 atoms): 554 to 576 s each on 16 vCPUs (AMD EPYC).", "optB88-vdW single point on a slab in our DFT code, with a search for lower electronic states, 2 runs (125 to 158 atoms): 155 to 780 s each on 16 vCPUs (AMD EPYC, Intel Xeon).", "RPBE single point on a slab in our DFT code, with a search for lower electronic states, 2 runs (125 to 158 atoms): 173 to 716 s each on 16 vCPUs (Intel Xeon).", "rev-vdW-DF2 force constants of an adsorbate by finite differences in our DFT code, 6 runs (158 atoms): 1,762 to 4,688 s each on 16 vCPUs (AMD EPYC, Intel Xeon)."]}